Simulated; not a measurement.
{"material": "amorphous Al₀.₉Nb₀.₁O₁.₆ on 4H-SiC", "family": "amorphous insulators on GaN and silicon carbide", "design": {"channel": "4H-SiC", "host": "Al", "guest": "Nb", "share": 0.1, "nitrogen": 0}, "what": "one periodic stack of amorphous Al₀.₉Nb₀.₁O₁.₆ and 4H-SiC(0001), with two interfaces", "formula": "Al38Nb4C120H24O79Si120", "method": "Quenched from the melt with the learned potential PET-MAD, and partly relaxed in r²SCAN with the channel's inner planes held. The barriers use this stack's line-up, HSE06 edges for the channel, and dielectric-dependent PBE0 edges for the vibrating glass. The channel is two mirrored halves, whose backs are capped with hydrogen and face each other across a gap.", "check_against_measurements": {"summary": "Barriers for holes were compared with 18 photoemission values from three groups, mostly of simple oxides on GaN. A change of insulator within one group's values was 0.63 eV off, against 1.03 eV for predicting no change, but among the metal oxides alone it was hardly better than predicting no change. Barriers for electrons failed the same check (1.6 eV off, no better than no change), and oxynitrides, the interface's own dipole and the other properties are unchecked.", "properties": {"barrier for holes": {"bar": "missed, with an error in a change of 0.63 eV, where 0.5 was allowed and predicting no change gives 1.03", "least_change_taken_as_resolved": "0.65 eV"}}, "failed": {"barrier for electrons": "an error in a change of 1.63 eV, against a bar of 0.50 and 1.60 for predicting no change"}}, "known_limit": "Against 12 measured cases on GaN and SiC, ten of this method's conduction edges were within about 0.8 eV, as often high as low. MgO's was about 3 eV too low, and that of an oxide of Al and Ti 1.5 eV too high. So a change in the barrier for electrons between insulators was no better than predicting none.", "caveats": ["By our own rule, a cell is partly crystallised if its cations' strongest Bragg peak is over half a perfect crystal's. Glassy ones have 0.15 to 0.4 of it, and some lie between.", "The hybrid's gaps of these glasses can miss those of real films by about 2 eV either way. Silica's is 9.9 eV against a measured 8.9 (Afanas'ev and Stesmans, 2000), and MgO's barriers on GaN are 2.3 eV for holes and 0.1 for electrons, against a measured 1.2 and 2.8 (Supardan and colleagues, 2019)."], "against_photoemission": "This very pair wasn't compared. In the check's Al₂O₃ on 4H-SiC, the insulator's conduction edge over the channel's valence edge is 0.82 eV below one group's measured value, and the barrier for holes is 0.71 eV above one group's measured value. This design may miss by another amount.", "quench_ps": 13.8, "partly_crystallised": false, "strongest_bragg_peak_of_the_cations": 0.174, "barriers_ev": {"electrons": 1.055, "holes": 2.732}, "r2scan_gap_at_one_k_point_ev": 1.561, "largest_force_left_ev_angstrom": 0.077, "structure_from_learned_potential": {"lattice_angstrom": [[9.228, 5.328, 0.0], [-9.228, 5.328, 0.0], [0.0, 0.0, 44.687]], "sites_fractional": [["Si", 0.9997, 0.5027, 0.6117], ["Si", 0.166, 0.8393, 0.6142], ["Si", 0.9993, 0.0016, 0.6104], ["Si", 0.1676, 0.34, 0.6125], ["Si", 0.3345, 0.6679, 0.6148], ["Si", 0.3318, 0.1684, 0.6139], ["Si", 0.5004, 0.5005, 0.6132], ["Si", 0.6699, 0.8391, 0.6145], ["Si", 0.4969, 0.0077, 0.6156], ["Si", 0.6714, 0.3427, 0.6139], ["Si", 0.8371, 0.6698, 0.6123], ["Si", 0.8384, 0.1716, 0.6141], ["C", 0.1683, 0.6714, 0.6004], ["C", 0.3313, 0.0034, 0.5993], ["C", 0.1677, 0.1713, 0.5994], ["C", 0.3345, 0.5026, 0.5991], ["C", 0.5008, 0.8386, 0.6014], ["C", 0.4995, 0.3327, 0.5997], ["C", 0.668, 0.6698, 0.6001], ["C", 0.8343, 0.0046, 0.5987], ["C", 0.6699, 0.1715, 0.6013], ["C", 0.8355, 0.5045, 0.5977], ["C", 0.0004, 0.8366, 0.5982], ["C", 0.0014, 0.3367, 0.5987], ["Si", 0.1673, 0.668, 0.5575], ["Si", 0.3331, 0.0006, 0.5572], ["Si", 0.1674, 0.1677, 0.5567], ["Si", 0.3334, 0.5005, 0.557], ["Si", 0.5, 0.8344, 0.5581], ["Si", 0.4997, 0.3326, 0.5572], ["Si", 0.6667, 0.6673, 0.5574], ["Si", 0.8329, 0.0007, 0.5567], ["Si", 0.6672, 0.1673, 0.5579], ["Si", 0.8334, 0.5006, 0.5563], ["Si", 0.0, 0.8335, 0.5564], ["Si", 1.0, 0.3336, 0.5566], ["C", 0.1667, 0.5, 0.5429], ["C", 0.3333, 0.8333, 0.5429], ["C", 0.1667, 1.0, 0.5429], ["C", 0.3333, 0.3333, 0.5429], ["C", 0.5, 0.6667, 0.5429], ["C", 0.5, 0.1667, 0.5429], ["C", 0.6667, 0.5, 0.5429], ["C", 0.8333, 0.8333, 0.5429], ["C", 0.6667, 1.0, 0.5429], ["C", 0.8333, 0.3333, 0.5429], ["C", 0.0, 0.6667, 0.5429], ["C", 0.0, 0.1667, 0.5429], ["Si", 0.1667, 0.5, 0.5006], ["Si", 0.3333, 0.8333, 0.5006], ["Si", 0.1667, 1.0, 0.5006], ["Si", 0.3333, 0.3333, 0.5006], ["Si", 0.5, 0.6667, 0.5006], ["Si", 0.5, 0.1667, 0.5006], ["Si", 0.6667, 0.5, 0.5006], ["Si", 0.8333, 0.8333, 0.5006], ["Si", 0.6667, 1.0, 0.5006], ["Si", 0.8333, 0.3333, 0.5006], ["Si", 0.0, 0.6667, 0.5006], ["Si", 0.0, 0.1667, 0.5006], ["C", 0.1667, 0.6667, 0.4864], ["C", 0.3333, 0.0, 0.4864], ["C", 0.1667, 0.1667, 0.4864], ["C", 0.3333, 0.5, 0.4864], ["C", 0.5, 0.8333, 0.4864], ["C", 0.5, 0.3333, 0.4864], ["C", 0.6667, 0.6667, 0.4864], ["C", 0.8333, 0.0, 0.4864], ["C", 0.6667, 0.1667, 0.4864], ["C", 0.8333, 0.5, 0.4864], ["C", 0.0, 0.8333, 0.4864], ["C", 0.0, 0.3333, 0.4864], ["Si", 0.1667, 0.6667, 0.4442], ["Si", 0.3333, 0.0, 0.4442], ["Si", 0.1667, 0.1667, 0.4442], ["Si", 0.3333, 0.5, 0.4442], ["Si", 0.5, 0.8333, 0.4442], ["Si", 0.5, 0.3333, 0.4442], ["Si", 0.6667, 0.6667, 0.4442], ["Si", 0.8333, 0.0, 0.4442], ["Si", 0.6667, 0.1667, 0.4442], ["Si", 0.8333, 0.5, 0.4442], ["Si", 0.0, 0.8333, 0.4442], ["Si", 0.0, 0.3333, 0.4442], ["C", 1.0, 0.5, 0.4303], ["C", 0.1667, 0.8333, 0.4303], ["C", 0.0, 0.0, 0.4303], ["C", 0.1667, 0.3333, 0.4303], ["C", 0.3333, 0.6667, 0.4303], ["C", 0.3333, 0.1667, 0.4303], ["C", 0.5, 0.5, 0.4303], ["C", 0.6667, 0.8333, 0.4303], ["C", 0.5, 1.0, 0.4303], ["C", 0.6667, 0.3333, 0.4303], ["C", 0.8333, 0.6667, 0.4303], ["C", 0.8333, 0.1667, 0.4303], ["Si", 1.0, 0.5, 0.3879], ["Si", 0.1667, 0.8333, 0.3879], ["Si", 0.0, 0.0, 0.3879], ["Si", 0.1667, 0.3333, 0.3879], ["Si", 0.3333, 0.6667, 0.3879], ["Si", 0.3333, 0.1667, 0.3879], ["Si", 0.5, 0.5, 0.3879], ["Si", 0.6667, 0.8333, 0.3879], ["Si", 0.5, 1.0, 0.3879], ["Si", 0.6667, 0.3333, 0.3879], ["Si", 0.8333, 0.6667, 0.3879], ["Si", 0.8333, 0.1667, 0.3879], ["C", 0.1667, 0.6667, 0.3738], ["C", 0.3333, 0.0, 0.3738], ["C", 0.1667, 0.1667, 0.3738], ["C", 0.3333, 0.5, 0.3738], ["C", 0.5, 0.8333, 0.3738], ["C", 0.5, 0.3333, 0.3738], ["C", 0.6667, 0.6667, 0.3738], ["C", 0.8333, 0.0, 0.3738], ["C", 0.6667, 0.1667, 0.3738], ["C", 0.8333, 0.5, 0.3738], ["C", 0.0, 0.8333, 0.3738], ["C", 0.0, 0.3333, 0.3738], ["H", 0.1667, 0.6667, 0.3498], ["H", 0.3333, 0.0, 0.3498], ["H", 0.1667, 0.1667, 0.3498], ["H", 0.3333, 0.5, 0.3498], ["H", 0.5, 0.8333, 0.3498], ["H", 0.5, 0.3333, 0.3498], ["H", 0.6667, 0.6667, 0.3498], ["H", 0.8333, 0.0, 0.3498], ["H", 0.6667, 0.1667, 0.3498], ["H", 0.8333, 0.5, 0.3498], ["H", 0.0, 0.8333, 0.3498], ["H", 0.0, 0.3333, 0.3498], ["Si", 0.001, 0.5034, 0.9981], ["Si", 0.1667, 0.8381, 0.9999], ["Si", 0.9972, 0.0033, 0.0013], ["Si", 0.1673, 0.3371, 0.9994], ["Si", 0.334, 0.6642, 0.9995], ["Si", 0.3342, 0.1709, 0.9984], ["Si", 0.5043, 0.5022, 0.0016], ["Si", 0.6673, 0.8381, 0.9988], ["Si", 0.4953, 0.9987, 0.9976], ["Si", 0.672, 0.3346, 0.9987], ["Si", 0.8322, 0.6674, 0.0008], ["Si", 0.8337, 0.1691, 0.9997], ["C", 0.1672, 0.6689, 0.0128], ["C", 0.3329, 0.0039, 0.0132], ["C", 0.1661, 0.1691, 0.0133], ["C", 0.335, 0.4993, 0.0146], ["C", 0.4991, 0.8338, 0.0129], ["C", 0.5033, 0.3341, 0.0136], ["C", 0.6674, 0.6706, 0.0139], ["C", 0.8324, 0.0024, 0.0147], ["C", 0.6646, 0.165, 0.013], ["C", 0.8361, 0.5024, 0.0137], ["C", 0.9989, 0.8362, 0.0145], ["C", 0.0012, 0.3379, 0.013], ["Si", 0.1665, 0.6668, 0.0557], ["Si", 0.3336, 0.001, 0.0558], ["Si", 0.1667, 0.1672, 0.0561], ["Si", 0.3335, 0.4998, 0.0565], ["Si", 0.5, 0.8337, 0.0556], ["Si", 0.5006, 0.3329, 0.056], ["Si", 0.6667, 0.6676, 0.0564], ["Si", 0.8329, 0.0003, 0.0565], ["Si", 0.6658, 0.1659, 0.0556], ["Si", 0.8342, 0.5002, 0.0561], ["Si", 0.9999, 0.8339, 0.0566], ["Si", 0.0003, 0.3345, 0.0558], ["C", 0.1667, 0.5, 0.0703], ["C", 0.3333, 0.8333, 0.0703], ["C", 0.1667, 1.0, 0.0703], ["C", 0.3333, 0.3333, 0.0703], ["C", 0.5, 0.6667, 0.0703], ["C", 0.5, 0.1667, 0.0703], ["C", 0.6667, 0.5, 0.0703], ["C", 0.8333, 0.8333, 0.0703], ["C", 0.6667, 1.0, 0.0703], ["C", 0.8333, 0.3333, 0.0703], ["C", 0.0, 0.6667, 0.0703], ["C", 0.0, 0.1667, 0.0703], ["Si", 0.1667, 0.5, 0.1127], ["Si", 0.3333, 0.8333, 0.1127], ["Si", 0.1667, 1.0, 0.1127], ["Si", 0.3333, 0.3333, 0.1127], ["Si", 0.5, 0.6667, 0.1127], ["Si", 0.5, 0.1667, 0.1127], ["Si", 0.6667, 0.5, 0.1127], ["Si", 0.8333, 0.8333, 0.1127], ["Si", 0.6667, 1.0, 0.1127], ["Si", 0.8333, 0.3333, 0.1127], ["Si", 0.0, 0.6667, 0.1127], ["Si", 0.0, 0.1667, 0.1127], ["C", 0.1667, 0.6667, 0.1268], ["C", 0.3333, 0.0, 0.1268], ["C", 0.1667, 0.1667, 0.1268], ["C", 0.3333, 0.5, 0.1268], ["C", 0.5, 0.8333, 0.1268], ["C", 0.5, 0.3333, 0.1268], ["C", 0.6667, 0.6667, 0.1268], ["C", 0.8333, 0.0, 0.1268], ["C", 0.6667, 0.1667, 0.1268], ["C", 0.8333, 0.5, 0.1268], ["C", 0.0, 0.8333, 0.1268], ["C", 0.0, 0.3333, 0.1268], ["Si", 0.1667, 0.6667, 0.169], ["Si", 0.3333, 0.0, 0.169], ["Si", 0.1667, 0.1667, 0.169], ["Si", 0.3333, 0.5, 0.169], ["Si", 0.5, 0.8333, 0.169], ["Si", 0.5, 0.3333, 0.169], ["Si", 0.6667, 0.6667, 0.169], ["Si", 0.8333, 0.0, 0.169], ["Si", 0.6667, 0.1667, 0.169], ["Si", 0.8333, 0.5, 0.169], ["Si", 0.0, 0.8333, 0.169], ["Si", 0.0, 0.3333, 0.169], ["C", 1.0, 0.5, 0.183], ["C", 0.1667, 0.8333, 0.183], ["C", 0.0, 0.0, 0.183], ["C", 0.1667, 0.3333, 0.183], ["C", 0.3333, 0.6667, 0.183], ["C", 0.3333, 0.1667, 0.183], ["C", 0.5, 0.5, 0.183], ["C", 0.6667, 0.8333, 0.183], ["C", 0.5, 1.0, 0.183], ["C", 0.6667, 0.3333, 0.183], ["C", 0.8333, 0.6667, 0.183], ["C", 0.8333, 0.1667, 0.183], ["Si", 1.0, 0.5, 0.2254], ["Si", 0.1667, 0.8333, 0.2254], ["Si", 0.0, 0.0, 0.2254], ["Si", 0.1667, 0.3333, 0.2254], ["Si", 0.3333, 0.6667, 0.2254], ["Si", 0.3333, 0.1667, 0.2254], ["Si", 0.5, 0.5, 0.2254], ["Si", 0.6667, 0.8333, 0.2254], ["Si", 0.5, 1.0, 0.2254], ["Si", 0.6667, 0.3333, 0.2254], ["Si", 0.8333, 0.6667, 0.2254], ["Si", 0.8333, 0.1667, 0.2254], ["C", 0.1667, 0.6667, 0.2395], ["C", 0.3333, 0.0, 0.2395], ["C", 0.1667, 0.1667, 0.2395], ["C", 0.3333, 0.5, 0.2395], ["C", 0.5, 0.8333, 0.2395], ["C", 0.5, 0.3333, 0.2395], ["C", 0.6667, 0.6667, 0.2395], ["C", 0.8333, 0.0, 0.2395], ["C", 0.6667, 0.1667, 0.2395], ["C", 0.8333, 0.5, 0.2395], ["C", 0.0, 0.8333, 0.2395], ["C", 0.0, 0.3333, 0.2395], ["H", 0.1667, 0.6667, 0.2634], ["H", 0.3333, 0.0, 0.2634], ["H", 0.1667, 0.1667, 0.2634], ["H", 0.3333, 0.5, 0.2634], ["H", 0.5, 0.8333, 0.2634], ["H", 0.5, 0.3333, 0.2634], ["H", 0.6667, 0.6667, 0.2634], ["H", 0.8333, 0.0, 0.2634], ["H", 0.6667, 0.1667, 0.2634], ["H", 0.8333, 0.5, 0.2634], ["H", 0.0, 0.8333, 0.2634], ["H", 0.0, 0.3333, 0.2634], ["O", 0.155, 0.8537, 0.6502], ["Al", 0.9927, 0.3564, 0.6743], ["O", 0.8274, 0.3025, 0.9087], ["O", 0.1609, 0.472, 0.9026], ["O", 0.2798, 0.0016, 0.7074], ["O", 0.5877, 0.517, 0.7544], ["O", 0.7115, 0.9033, 0.8571], ["O", 0.6886, 0.378, 0.6493], ["O", 0.1531, 0.3282, 0.6506], ["O", 0.5624, 0.9519, 0.9059], ["O", 0.4553, 0.9426, 0.7535], ["O", 0.8436, 0.6628, 0.8568], ["O", 0.8821, 0.6422, 0.7539], ["Al", 0.1786, 0.5658, 0.9384], ["O", 0.3868, 0.333, 0.7961], ["Al", 0.3334, 0.3456, 0.9478], ["O", 0.9498, 0.2436, 0.8642], ["O", 0.4781, 0.0294, 0.6506], ["Al", 0.84, 0.4159, 0.7713], ["O", 0.5135, 0.2774, 0.6952], ["O", 0.1824, 0.3483, 0.9623], ["Al", 0.8318, 0.6534, 0.8966], ["O", 0.8151, 0.0212, 0.9066], ["O", 0.0355, 0.1477, 0.6954], ["Al", 0.2956, 0.9458, 0.7431], ["Al", 0.8826, 0.568, 0.8286], ["Al", 0.8448, 0.0022, 0.6696], ["Nb", 0.5699, 0.9214, 0.7252], ["O", 0.8643, 0.6708, 0.6488], ["O", 0.5974, 0.9871, 0.811], ["O", 0.4738, 0.6918, 0.8772], ["Al", 0.33, 0.5021, 0.8851], ["Al", 0.3109, 0.9544, 0.864], ["O", 0.7123, 0.4919, 0.9159], ["Al", 0.0742, 0.6042, 0.7233], ["O", 0.5277, 0.2033, 0.7943], ["O", 0.8995, 0.8494, 0.6986], ["Al", 0.3216, 0.4447, 0.8149], ["O", 0.7719, 0.007, 0.7046], ["Al", 0.4657, 0.5678, 0.7406], ["O", 0.3324, 0.1939, 0.9622], ["Al", 0.5828, 0.383, 0.7794], ["O", 0.8448, 0.1637, 0.9636], ["Al", 0.0017, 0.8323, 0.8449], ["O", 0.1328, 0.8086, 0.863], ["O", 0.4196, 0.7631, 0.7065], ["Al", 0.1279, 0.4068, 0.7651], ["Al", 0.3257, 0.5943, 0.6866], ["O", 0.9975, 0.7496, 0.8094], ["Al", 0.8422, 0.5074, 0.6712], ["O", 0.2249, 0.0015, 0.775], ["Al", 0.7659, 0.0888, 0.7929], ["O", 0.3235, 0.6405, 0.9638], ["O", 0.3078, 0.5229, 0.758], ["Al", 0.5488, 0.1159, 0.827], ["O", 0.1484, 0.845, 0.9637], ["O", 0.383, 0.8526, 0.8468], ["O", 0.9432, 0.9011, 0.755], ["O", 0.6872, 0.3372, 0.7484], ["Al", 0.594, 0.5504, 0.9288], ["O", 0.8664, 0.1747, 0.6517], ["O", 0.8386, 0.2799, 0.7946], ["O", 0.1503, 0.7662, 0.7466], ["Al", 0.6665, 0.2727, 0.7118], ["Al", 0.4155, 0.0913, 0.6806], ["O", 0.7547, 0.0253, 0.7566], ["Al", 0.0413, 0.8136, 0.7717], ["O", 0.4949, 0.491, 0.6489], ["O", 0.6838, 0.8556, 0.9623], ["O", 0.6986, 0.8621, 0.6503], ["O", 0.2525, 0.7376, 0.9206], ["O", 0.1387, 0.5026, 0.6991], ["Al", 0.4045, 0.9172, 0.9269], ["O", 0.6965, 0.7134, 0.9085], ["O", 0.9816, 0.4819, 0.6483], ["Al", 0.0067, 0.8007, 0.6741], ["O", 0.698, 0.3456, 0.9632], ["Al", 0.3394, 0.145, 0.8004], ["O", 0.6405, 0.1568, 0.8604], ["O", 0.9597, 0.4664, 0.8435], ["O", 0.9871, 0.8113, 0.9124], ["O", 0.7568, 0.4742, 0.8001], ["Al", 0.9903, 0.8354, 0.9507], ["Al", 0.9022, 0.0583, 0.8544], ["Nb", 0.7763, 0.6908, 0.7287], ["O", 0.018, 0.9923, 0.8532], ["O", 0.0049, 0.5036, 0.9595], ["O", 0.3611, 0.0809, 0.8355], ["Al", 0.6466, 0.8414, 0.896], ["O", 0.9786, 0.9897, 0.9626], ["Al", 0.5276, 0.4426, 0.6833], ["O", 0.1375, 0.395, 0.8044], ["Al", 0.8259, 0.431, 0.9344], ["O", 0.8384, 0.6771, 0.9641], ["O", 0.9031, 0.1103, 0.8165], ["Nb", 0.5159, 0.8006, 0.8381], ["Al", 0.1267, 0.7712, 0.9021], ["O", 0.4168, 0.5027, 0.7026], ["O", 0.4519, 0.6416, 0.8137], ["O", 0.9876, 0.6508, 0.6954], ["Al", 0.8308, 0.0134, 0.9462], ["O", 0.8419, 0.3601, 0.6951], ["O", 0.0024, 0.0075, 0.6484], ["Al", 0.9815, 0.4156, 0.8838], ["O", 0.299, 0.412, 0.8524], ["O", 0.5044, 0.4961, 0.9642], ["Al", 0.9694, 0.3109, 0.8254], ["O", 0.0469, 0.2241, 0.7521], ["Nb", 0.9308, 0.0508, 0.7341], ["Al", 0.7155, 0.1279, 0.8931], ["O", 0.4083, 0.4432, 0.9138], ["O", 0.9737, 0.5742, 0.9022], ["O", 0.3115, 0.9758, 0.9022], ["O", 0.6279, 0.7492, 0.7342], ["O", 0.0115, 0.4763, 0.754], ["O", 0.3082, 0.1644, 0.6523], ["O", 0.71, 0.5497, 0.6975], ["Al", 0.1518, 0.1706, 0.6654], ["O", 0.5748, 0.083, 0.7049], ["O", 0.475, 0.9878, 0.9618], ["O", 0.3294, 0.6484, 0.6503]]}, "structure_after_r2scan": {"lattice_angstrom": [[9.228, 5.328, 0.0], [-9.228, 5.328, 0.0], [0.0, 0.0, 44.687]], "sites_fractional": [["Si", 0.9986, 0.5007, 0.6112], ["Si", 0.166, 0.8382, 0.6146], ["Si", 0.997, 0.9999, 0.611], ["Si", 0.1652, 0.335, 0.6129], ["Si", 0.3329, 0.6639, 0.6151], ["Si", 0.3319, 0.1679, 0.6136], ["Si", 0.4999, 0.4984, 0.6134], ["Si", 0.6647, 0.8333, 0.6134], ["Si", 0.496, 0.0025, 0.6152], ["Si", 0.668, 0.3401, 0.6136], ["Si", 0.8372, 0.6671, 0.613], ["Si", 0.8356, 0.1702, 0.6131], ["C", 0.1675, 0.6697, 0.6007], ["C", 0.3316, 0.002, 0.5996], ["C", 0.1652, 0.1681, 0.5994], ["C", 0.3327, 0.4988, 0.5995], ["C", 0.4977, 0.8343, 0.6008], ["C", 0.4987, 0.3318, 0.5992], ["C", 0.6678, 0.667, 0.6002], ["C", 0.8316, 0.0017, 0.5987], ["C", 0.6673, 0.1694, 0.6011], ["C", 0.8339, 0.5018, 0.5979], ["C", 0.9995, 0.8353, 0.5989], ["C", 0.0008, 0.3348, 0.5986], ["Si", 0.1674, 0.6679, 0.5576], ["Si", 0.333, 0.0002, 0.5573], ["Si", 0.1668, 0.1672, 0.5567], ["Si", 0.333, 0.4996, 0.5572], ["Si", 0.4991, 0.8333, 0.5578], ["Si", 0.4996, 0.3325, 0.5571], ["Si", 0.667, 0.6666, 0.5574], ["Si", 0.8326, 0.0002, 0.5566], ["Si", 0.6666, 0.167, 0.5577], ["Si", 0.8331, 0.5003, 0.5564], ["Si", 0.9998, 0.8334, 0.5567], ["Si", 0.0002, 0.3333, 0.5565], ["C", 0.1667, 0.5, 0.5429], ["C", 0.3333, 0.8333, 0.5429], ["C", 0.1667, 1.0, 0.5429], ["C", 0.3333, 0.3333, 0.5429], ["C", 0.5, 0.6667, 0.5429], ["C", 0.5, 0.1667, 0.5429], ["C", 0.6667, 0.5, 0.5429], ["C", 0.8333, 0.8333, 0.5429], ["C", 0.6667, 1.0, 0.5429], ["C", 0.8333, 0.3333, 0.5429], ["C", 0.0, 0.6667, 0.5429], ["C", 0.0, 0.1667, 0.5429], ["Si", 0.1667, 0.5, 0.5006], ["Si", 0.3333, 0.8333, 0.5006], ["Si", 0.1667, 1.0, 0.5006], ["Si", 0.3333, 0.3333, 0.5006], ["Si", 0.5, 0.6667, 0.5006], ["Si", 0.5, 0.1667, 0.5006], ["Si", 0.6667, 0.5, 0.5006], ["Si", 0.8333, 0.8333, 0.5006], ["Si", 0.6667, 1.0, 0.5006], ["Si", 0.8333, 0.3333, 0.5006], ["Si", 0.0, 0.6667, 0.5006], ["Si", 0.0, 0.1667, 0.5006], ["C", 0.1667, 0.6667, 0.4864], ["C", 0.3333, 0.0, 0.4864], ["C", 0.1667, 0.1667, 0.4864], ["C", 0.3333, 0.5, 0.4864], ["C", 0.5, 0.8333, 0.4864], ["C", 0.5, 0.3333, 0.4864], ["C", 0.6667, 0.6667, 0.4864], ["C", 0.8333, 0.0, 0.4864], ["C", 0.6667, 0.1667, 0.4864], ["C", 0.8333, 0.5, 0.4864], ["C", 0.0, 0.8333, 0.4864], ["C", 0.0, 0.3333, 0.4864], ["Si", 0.1667, 0.6667, 0.4442], ["Si", 0.3333, 0.0, 0.4442], ["Si", 0.1667, 0.1667, 0.4442], ["Si", 0.3333, 0.5, 0.4442], ["Si", 0.5, 0.8333, 0.4442], ["Si", 0.5, 0.3333, 0.4442], ["Si", 0.6667, 0.6667, 0.4442], ["Si", 0.8333, 0.0, 0.4442], ["Si", 0.6667, 0.1667, 0.4442], ["Si", 0.8333, 0.5, 0.4442], ["Si", 0.0, 0.8333, 0.4442], ["Si", 0.0, 0.3333, 0.4442], ["C", 1.0, 0.5, 0.4303], ["C", 0.1667, 0.8333, 0.4303], ["C", 0.0, 0.0, 0.4303], ["C", 0.1667, 0.3333, 0.4303], ["C", 0.3333, 0.6667, 0.4303], ["C", 0.3333, 0.1667, 0.4303], ["C", 0.5, 0.5, 0.4303], ["C", 0.6667, 0.8333, 0.4303], ["C", 0.5, 1.0, 0.4303], ["C", 0.6667, 0.3333, 0.4303], ["C", 0.8333, 0.6667, 0.4303], ["C", 0.8333, 0.1667, 0.4303], ["Si", 1.0, 0.5, 0.3879], ["Si", 0.1667, 0.8333, 0.3879], ["Si", 0.0, 0.0, 0.3879], ["Si", 0.1667, 0.3333, 0.3879], ["Si", 0.3333, 0.6667, 0.3879], ["Si", 0.3333, 0.1667, 0.3879], ["Si", 0.5, 0.5, 0.3879], ["Si", 0.6667, 0.8333, 0.3879], ["Si", 0.5, 1.0, 0.3879], ["Si", 0.6667, 0.3333, 0.3879], ["Si", 0.8333, 0.6667, 0.3879], ["Si", 0.8333, 0.1667, 0.3879], ["C", 0.1667, 0.6667, 0.3738], ["C", 0.3333, 0.0, 0.3738], ["C", 0.1667, 0.1667, 0.3738], ["C", 0.3333, 0.5, 0.3738], ["C", 0.5, 0.8333, 0.3738], ["C", 0.5, 0.3333, 0.3738], ["C", 0.6667, 0.6667, 0.3738], ["C", 0.8333, 0.0, 0.3738], ["C", 0.6667, 0.1667, 0.3738], ["C", 0.8333, 0.5, 0.3738], ["C", 0.0, 0.8333, 0.3738], ["C", 0.0, 0.3333, 0.3738], ["H", 0.1667, 0.6667, 0.3498], ["H", 0.3333, 0.0, 0.3498], ["H", 0.1667, 0.1667, 0.3498], ["H", 0.3333, 0.5, 0.3498], ["H", 0.5, 0.8333, 0.3498], ["H", 0.5, 0.3333, 0.3498], ["H", 0.6667, 0.6667, 0.3498], ["H", 0.8333, 0.0, 0.3498], ["H", 0.6667, 0.1667, 0.3498], ["H", 0.8333, 0.5, 0.3498], ["H", 0.0, 0.8333, 0.3498], ["H", 0.0, 0.3333, 0.3498], ["Si", 0.0002, 0.4989, 0.9985], ["Si", 0.1666, 0.8341, 1.0], ["Si", 0.9971, 0.9986, 0.0012], ["Si", 0.167, 0.335, 0.9998], ["Si", 0.3351, 0.6619, 0.0001], ["Si", 0.3336, 0.1674, 0.9989], ["Si", 0.5039, 0.4986, 0.0021], ["Si", 0.6664, 0.8335, 0.9993], ["Si", 0.4946, 0.9942, 0.9979], ["Si", 0.6718, 0.3303, 0.9991], ["Si", 0.8317, 0.6639, 0.0009], ["Si", 0.833, 0.1643, 0.9998], ["C", 0.1671, 0.6656, 0.0129], ["C", 0.3326, 0.0006, 0.0133], ["C", 0.165, 0.1662, 0.0132], ["C", 0.335, 0.4964, 0.0149], ["C", 0.4994, 0.831, 0.0134], ["C", 0.5033, 0.3309, 0.0138], ["C", 0.667, 0.6671, 0.0141], ["C", 0.8327, 0.9987, 0.0147], ["C", 0.6643, 0.1611, 0.0131], ["C", 0.8356, 0.4993, 0.0138], ["C", 0.999, 0.8328, 0.0145], ["C", 0.0001, 0.3338, 0.0132], ["Si", 0.1664, 0.6663, 0.0557], ["Si", 0.3335, 0.0005, 0.0558], ["Si", 0.1662, 0.1666, 0.056], ["Si", 0.3335, 0.4992, 0.0566], ["Si", 0.5, 0.8332, 0.0558], ["Si", 0.5007, 0.3322, 0.0561], ["Si", 0.6666, 0.667, 0.0564], ["Si", 0.8329, 0.9996, 0.0565], ["Si", 0.6656, 0.165, 0.0556], ["Si", 0.8342, 0.4998, 0.0561], ["Si", 0.9998, 0.8334, 0.0565], ["Si", 0.0001, 0.3337, 0.0559], ["C", 0.1667, 0.5, 0.0703], ["C", 0.3333, 0.8333, 0.0703], ["C", 0.1667, 1.0, 0.0703], ["C", 0.3333, 0.3333, 0.0703], ["C", 0.5, 0.6667, 0.0703], ["C", 0.5, 0.1667, 0.0703], ["C", 0.6667, 0.5, 0.0703], ["C", 0.8333, 0.8333, 0.0703], ["C", 0.6667, 1.0, 0.0703], ["C", 0.8333, 0.3333, 0.0703], ["C", 0.0, 0.6667, 0.0703], ["C", 0.0, 0.1667, 0.0703], ["Si", 0.1667, 0.5, 0.1127], ["Si", 0.3333, 0.8333, 0.1127], ["Si", 0.1667, 1.0, 0.1127], ["Si", 0.3333, 0.3333, 0.1127], ["Si", 0.5, 0.6667, 0.1127], ["Si", 0.5, 0.1667, 0.1127], ["Si", 0.6667, 0.5, 0.1127], ["Si", 0.8333, 0.8333, 0.1127], ["Si", 0.6667, 1.0, 0.1127], ["Si", 0.8333, 0.3333, 0.1127], ["Si", 0.0, 0.6667, 0.1127], ["Si", 0.0, 0.1667, 0.1127], ["C", 0.1667, 0.6667, 0.1268], ["C", 0.3333, 0.0, 0.1268], ["C", 0.1667, 0.1667, 0.1268], ["C", 0.3333, 0.5, 0.1268], ["C", 0.5, 0.8333, 0.1268], ["C", 0.5, 0.3333, 0.1268], ["C", 0.6667, 0.6667, 0.1268], ["C", 0.8333, 0.0, 0.1268], ["C", 0.6667, 0.1667, 0.1268], ["C", 0.8333, 0.5, 0.1268], ["C", 0.0, 0.8333, 0.1268], ["C", 0.0, 0.3333, 0.1268], ["Si", 0.1667, 0.6667, 0.169], ["Si", 0.3333, 0.0, 0.169], ["Si", 0.1667, 0.1667, 0.169], ["Si", 0.3333, 0.5, 0.169], ["Si", 0.5, 0.8333, 0.169], ["Si", 0.5, 0.3333, 0.169], ["Si", 0.6667, 0.6667, 0.169], ["Si", 0.8333, 0.0, 0.169], ["Si", 0.6667, 0.1667, 0.169], ["Si", 0.8333, 0.5, 0.169], ["Si", 0.0, 0.8333, 0.169], ["Si", 0.0, 0.3333, 0.169], ["C", 1.0, 0.5, 0.183], ["C", 0.1667, 0.8333, 0.183], ["C", 0.0, 0.0, 0.183], ["C", 0.1667, 0.3333, 0.183], ["C", 0.3333, 0.6667, 0.183], ["C", 0.3333, 0.1667, 0.183], ["C", 0.5, 0.5, 0.183], ["C", 0.6667, 0.8333, 0.183], ["C", 0.5, 1.0, 0.183], ["C", 0.6667, 0.3333, 0.183], ["C", 0.8333, 0.6667, 0.183], ["C", 0.8333, 0.1667, 0.183], ["Si", 1.0, 0.5, 0.2254], ["Si", 0.1667, 0.8333, 0.2254], ["Si", 0.0, 0.0, 0.2254], ["Si", 0.1667, 0.3333, 0.2254], ["Si", 0.3333, 0.6667, 0.2254], ["Si", 0.3333, 0.1667, 0.2254], ["Si", 0.5, 0.5, 0.2254], ["Si", 0.6667, 0.8333, 0.2254], ["Si", 0.5, 1.0, 0.2254], ["Si", 0.6667, 0.3333, 0.2254], ["Si", 0.8333, 0.6667, 0.2254], ["Si", 0.8333, 0.1667, 0.2254], ["C", 0.1667, 0.6667, 0.2395], ["C", 0.3333, 0.0, 0.2395], ["C", 0.1667, 0.1667, 0.2395], ["C", 0.3333, 0.5, 0.2395], ["C", 0.5, 0.8333, 0.2395], ["C", 0.5, 0.3333, 0.2395], ["C", 0.6667, 0.6667, 0.2395], ["C", 0.8333, 0.0, 0.2395], ["C", 0.6667, 0.1667, 0.2395], ["C", 0.8333, 0.5, 0.2395], ["C", 0.0, 0.8333, 0.2395], ["C", 0.0, 0.3333, 0.2395], ["H", 0.1667, 0.6667, 0.2634], ["H", 0.3333, 0.0, 0.2634], ["H", 0.1667, 0.1667, 0.2634], ["H", 0.3333, 0.5, 0.2634], ["H", 0.5, 0.8333, 0.2634], ["H", 0.5, 0.3333, 0.2634], ["H", 0.6667, 0.6667, 0.2634], ["H", 0.8333, 0.0, 0.2634], ["H", 0.6667, 0.1667, 0.2634], ["H", 0.8333, 0.5, 0.2634], ["H", 0.0, 0.8333, 0.2634], ["H", 0.0, 0.3333, 0.2634], ["O", 0.1567, 0.8537, 0.6507], ["Al", 0.0019, 0.3589, 0.6725], ["O", 0.8233, 0.2792, 0.9088], ["O", 0.16, 0.4492, 0.9031], ["O", 0.2981, 0.9644, 0.7095], ["O", 0.5915, 0.4847, 0.7548], ["O", 0.7119, 0.8782, 0.8579], ["O", 0.6796, 0.3745, 0.6495], ["O", 0.1438, 0.3167, 0.6517], ["O", 0.5572, 0.9271, 0.9073], ["O", 0.468, 0.9072, 0.7538], ["O", 0.8428, 0.6353, 0.8569], ["O", 0.888, 0.6096, 0.7549], ["Al", 0.18, 0.5393, 0.9403], ["O", 0.3921, 0.3055, 0.7972], ["Al", 0.3324, 0.3396, 0.9483], ["O", 0.9576, 0.2214, 0.8648], ["O", 0.4826, 0.0135, 0.6508], ["Al", 0.8474, 0.3907, 0.7716], ["O", 0.5199, 0.2482, 0.6955], ["O", 0.1838, 0.3527, 0.9621], ["Al", 0.8305, 0.6307, 0.8968], ["O", 0.8118, 0.0032, 0.907], ["O", 0.0976, 0.1211, 0.7023], ["Al", 0.3069, 0.9117, 0.7454], ["Al", 0.8831, 0.5394, 0.8292], ["Al", 0.8268, 0.9982, 0.6651], ["Nb", 0.5907, 0.8971, 0.7266], ["O", 0.8678, 0.6634, 0.6496], ["O", 0.6086, 0.9608, 0.8104], ["O", 0.4707, 0.6714, 0.877], ["Al", 0.3288, 0.4814, 0.8852], ["Al", 0.311, 0.9292, 0.8646], ["O", 0.7101, 0.4723, 0.9165], ["Al", 0.0793, 0.5798, 0.7236], ["O", 0.5287, 0.1697, 0.7945], ["O", 0.9093, 0.821, 0.702], ["Al", 0.3278, 0.4186, 0.8157], ["O", 0.8048, 0.0001, 0.7034], ["Al", 0.4694, 0.5328, 0.7397], ["O", 0.3288, 0.1882, 0.9627], ["Al", 0.587, 0.3513, 0.7799], ["O", 0.8444, 0.1552, 0.9637], ["Al", 0.0018, 0.8042, 0.8454], ["O", 0.1343, 0.7803, 0.8632], ["O", 0.4453, 0.7427, 0.7055], ["Al", 0.1331, 0.3793, 0.7656], ["Al", 0.3395, 0.5751, 0.6855], ["O", 0.9984, 0.7199, 0.81], ["Al", 0.8408, 0.4955, 0.6714], ["O", 0.2339, 0.9694, 0.7764], ["Al", 0.7783, 0.063, 0.7922], ["O", 0.329, 0.638, 0.9645], ["O", 0.3116, 0.4923, 0.7568], ["Al", 0.5468, 0.078, 0.8273], ["O", 0.1485, 0.8388, 0.9638], ["O", 0.3942, 0.8413, 0.8458], ["O", 0.9522, 0.8727, 0.7568], ["O", 0.693, 0.3075, 0.7492], ["Al", 0.5955, 0.5343, 0.9296], ["O", 0.8605, 0.172, 0.6509], ["O", 0.8496, 0.2543, 0.7941], ["O", 0.1576, 0.735, 0.7482], ["Al", 0.6771, 0.2531, 0.7123], ["Al", 0.4374, 0.0589, 0.6847], ["O", 0.764, 0.9897, 0.7564], ["Al", 0.0481, 0.7844, 0.7726], ["O", 0.4978, 0.4892, 0.6492], ["O", 0.6821, 0.8477, 0.9628], ["O", 0.6833, 0.8501, 0.6495], ["O", 0.2468, 0.7106, 0.9214], ["O", 0.1484, 0.4888, 0.6982], ["Al", 0.398, 0.8913, 0.9284], ["O", 0.6961, 0.6946, 0.9086], ["O", 0.9788, 0.477, 0.6477], ["Al", 0.0126, 0.7825, 0.6756], ["O", 0.6987, 0.3359, 0.9637], ["Al", 0.3432, 0.118, 0.8013], ["O", 0.6416, 0.127, 0.8604], ["O", 0.9619, 0.4395, 0.8439], ["O", 0.9861, 0.7887, 0.9122], ["O", 0.7595, 0.4432, 0.8006], ["Al", 0.9905, 0.8263, 0.9501], ["Al", 0.9039, 0.0341, 0.8558], ["Nb", 0.784, 0.6623, 0.7296], ["O", 0.0143, 0.9612, 0.8551], ["O", 0.0042, 0.4914, 0.9599], ["O", 0.3627, 0.0581, 0.8367], ["Al", 0.6438, 0.8204, 0.8966], ["O", 0.9781, 0.9812, 0.9623], ["Al", 0.5328, 0.411, 0.68], ["O", 0.1448, 0.372, 0.805], ["Al", 0.8252, 0.4109, 0.9344], ["O", 0.8369, 0.6722, 0.9643], ["O", 0.9098, 0.0851, 0.8176], ["Nb", 0.5206, 0.7772, 0.8378], ["Al", 0.1233, 0.7439, 0.9026], ["O", 0.4214, 0.4723, 0.7017], ["O", 0.4562, 0.6151, 0.8143], ["O", 0.9933, 0.6311, 0.6959], ["Al", 0.8286, 0.0031, 0.9467], ["O", 0.8477, 0.3481, 0.6942], ["O", 0.994, 0.0104, 0.6493], ["Al", 0.9803, 0.3899, 0.8842], ["O", 0.3041, 0.3874, 0.8532], ["O", 0.5035, 0.489, 0.9646], ["Al", 0.9755, 0.2847, 0.8259], ["O", 0.0459, 0.1937, 0.7546], ["Nb", 0.9562, 0.026, 0.7331], ["Al", 0.7088, 0.103, 0.8943], ["O", 0.4101, 0.4301, 0.9143], ["O", 0.9684, 0.5487, 0.9022], ["O", 0.3076, 0.9484, 0.9028], ["O", 0.6367, 0.7189, 0.7352], ["O", 0.0166, 0.4473, 0.7533], ["O", 0.3134, 0.172, 0.6509], ["O", 0.7118, 0.523, 0.6976], ["Al", 0.1575, 0.1622, 0.666], ["O", 0.5958, 0.0625, 0.7058], ["O", 0.472, 0.9766, 0.9621], ["O", 0.3279, 0.6404, 0.6507]]}, "definitions": "The barrier for holes is the channel's valence edge less the insulator's, and that for electrons is the insulator's conduction edge less the channel's. By our own rule, the glass's valence edge passes over one filled level for every 20 anions, which in oxides usually puts it 0.2 to 0.7 eV under the highest, and with nitrogen can put it further. Its conduction edge passes over up to as many empty levels that are spread over fewer than ten atoms.", "run_times": ["r²SCAN and HSE06 on the channel's crystal (8 atoms): 8 s on 16 vCPUs (Intel Xeon).", "melt, quench and vibrations of the glass with PET-MAD, 6 runs (120 atoms): 2,654 to 5,078 s each on 4 vCPUs (AMD EPYC).", "r²SCAN relaxation of the glass in the DFT code, 6 runs (120 atoms): 116 to 517 s each on 16 vCPUs (AMD EPYC, Intel Xeon).", "levels of the glass in the DFT code, once with HSE06 and twice with dielectric-dependent PBE0, 6 runs (120 atoms): 138 to 268 s each on 16 vCPUs (AMD EPYC).", "melt and quench of the insulator on the channel with PET-MAD, 10 runs (289 atoms): 871 to 1,598 s each on 16 vCPUs (AMD EPYC, Intel Xeon).", "r²SCAN relaxation of the stack in the DFT code, 10 runs (385 atoms): 199 to 617 s each on 16 vCPUs (AMD EPYC, Intel Xeon)."]}